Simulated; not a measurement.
{"film": "amorphous In–Zn oxide (In:Zn = 1:2)", "defect": "one H in an oxygen vacancy", "series": "Single H atoms in oxygen vacancies in amorphous In–Zn oxide (In:Zn = 1:2), from site to site", "method": "Plane-wave PAW DFT in our DFT code, at the one k-point (¼, ¼, ¼) and at the film's own fixed lattice. r²SCAN found the structures, with the middle of a smooth cutoff at 330 eV in the searches and then at 540 eV. HSE06, DD-PBE0 and HISS are single points at those structures, at 510 eV. DD-PBE0 has 1/ε∞ = 0.249 of exact exchange, by the film's calculated ε∞, and HISS is a double range-separated hybrid. An even number of electrons was relaxed without spin, and then tested for a lower magnetic state in r²SCAN, but in the hybrids only at saddles with a narrow gap. \"HSE06, relaxed\" is no single point, but has each structure converged again in HSE06. At each charge DFT relaxed starting structures about the site, and for a full shell that stayed there a learned potential proposed more. The lowest form at the site was taken, which needn't be the lowest in the cell. Where hops were searched, it then settled, step by step, into any lower minimum that it reaches with its electrons kept, either over less than 0.2 eV or, if that minimum is no hop away, by a way no higher than its lowest hop. Values are for the settled form unless they say otherwise. Only forms with the H on metal were searched, and a hydroxyl beside trapped electrons may lie lower. Further electrons count as the defect's if a metal within 4.2 Å of the H has a good share of them, so their trap may be a new bond beside it. Some starts at −1 moved metals or an O by 1 to 3 Å to make room for one, and how fast such a form arises is unknown. The learned potential followed up only the first round of those starts, and only where that gave a new or lower form. A formation energy has the Fermi level at the conduction edge, counts O from ½O₂ and H from ½H₂ at rest, and has Kumagai and Oba's correction for a charge's images. A level (q/q′) is the Fermi level at which those charges tie. Levels are counted from the same method's conduction edge in the perfect cell, with its atoms at rest, so a negative one is in the gap and a positive one in the band. That edge is at Γ, from a 2×2×2 mesh. Electrons that spread over more than a quarter of the atoms are the band's, and give no value. Atoms' shares and charges, lengths and harmonic wavenumbers are r²SCAN's. A free energy adds the ideal gas and three modes for each atom that comes or goes, and no other change in the film's vibrations or edges. To see whether the glass itself had relaxed, each full shell's form was undone, with any missing O put back in the best of up to 25 holes. A form one hop away wasn't, and may include such a gain. It's the end of one of the lowest few hops, and others may end lower. In, Ga and Zn count as bonded to O within 2.65, 2.35 and 2.5 Å, and to H within 2.45, 2.2 and 2.25. A bond to O is broken or made if it passes that by 0.15 Å on both sides. Coordinates are in Å from the O, the vacant site, the H or the middle of two H.", "film's_making": "The film is modelled by 7 cubic, periodic and stoichiometric cells of 156 atoms, with no surface and no hydrogen of their own. A learned potential cooled each from a melt, at 10 K/ps from 1,900 to 700 K, at no pressure. 1 more of this film's cells was dropped for beginning to crystallise. r²SCAN relaxed the cells to zero pressure, though a cube keeps a shear stress of about 1 GPa, and aged them: it put a vacancy (neutral, and +2) or a proton at each O, or a hydride beside each metal atom, relaxed, undid that and relaxed again, and kept any form that was over 0.04 eV lower with no O–O or metal–metal bond. A wider search can still find lower ones. A sputtered or ALD film isn't made so, and its structure may differ.", "known_errors": "At 34 sites r²SCAN's search was repeated with twice the effort and another seed. Of their 60 forms, 49 kept their energy within 0.05 eV. Seven came out lower, by up to 0.4 eV (about 30% of r²SCAN's gap), and four higher, by up to 0.75. Forms in five compositions were relaxed again in cells eight times as large, in r²SCAN at the lower cutoff and with no new search. Some bare vacancies then gave their electrons to the band, and fell by 0.4 to 1.5 eV (30% of r²SCAN's gap or more), so the small cell can hold forms that a film wouldn't. They were all three neutral ones whose filled level lay within 0.3 eV of the conduction edge, three of 13 from there to 0.7, and seven of nine at +1 within 0.6, but none of 13 deeper forms. With electrons kept at the defect, 39 levels moved by 0.05 eV (root mean square; 4% of that gap), and 81 formation energies by 0.06, but 20 others, in which more than five atoms move over 0.5 Å, by 0.18 (15%). At the same structures, 16 r²SCAN levels differed in VASP by 0.04 eV, and 40 formation energies by 0.07 (root mean squares; 3 and 5% of the gap). From each method's conduction edge, 29 levels lay on average 0.57 eV higher in r²SCAN than in the RPA with G₀W₀'s edge, and 0.40 higher in HSE06 (19 and 14% of G₀W₀'s gap). DD-PBE0's and HISS's differed from the RPA's by 2 and 5% of it (root mean squares), though their gaps are 17% wider. Those tests were made before starts that rearrange the film were added at −1. With about twice the starts, that form's energy then stayed within 0.05 eV at 11 of 16 sites, fell at two, by up to 0.7 eV (about half of r²SCAN's gap), and rose at three, by up to 0.5. In cells eight times as large, 20 forms with two electrons trapped beside one H were relaxed again too. Five of the nine whose filled level lay over r²SCAN's conduction edge or within 0.3 eV of it gave them to the band, but none of 11 deeper ones. With their electrons kept, their levels moved by 0.05 eV (root mean square; 3% of r²SCAN's gap). ", "lab_check": "We found no measured thermodynamic level or formation energy of this defect in an amorphous film, so those and their trends with composition are unchecked. In crystalline ZnO, r²SCAN makes H on an O site a shallow donor, as is observed. Five of hydrogen's harmonic wavenumbers in crystalline ZnO and In₂O₃ were 5.3% from measured ones in r²SCAN (root mean square, with the stretches' anharmonicity taken out), which just misses our bar of 5%. This defect's two were 8% low and 5% high. HSE06's gap of amorphous InGaZnO₄ is 21% under measured ones, and DD-PBE0's and HISS's are 8 to 9% over.", "cell": {"atoms": "In24 Zn48 O84", "side_Å": 12.44, "film's_density_g/cm³": 6.17}, "site": "cell 3, site 97 (In2Zn2), an O that was chosen at random, apart from its cell's others, but its defect then led to a lower form of the cell, in which it needn't be a typical one", "that_O_in_the_perfect_film": {"its_metals_(and_how_many_O_each_has)": "Zn at 1.96 Å (4 O), In at 2.12 Å (5 O), Zn at 2.21 Å (5 O), In at 2.26 Å (6 O)", "Bader_charge_e": -1.28, "electron's_potential_energy_over_the_mean_at_O_eV": 0.1, "atoms_within_3.5_Å_xyz": "O 0.00 0.00 0.00; Zn -0.35 -0.63 1.82; In -0.80 1.87 -0.60; Zn -1.23 -0.77 -1.66; In 2.24 -0.32 0.04; O 1.49 -1.52 1.74; O -2.40 0.75 -1.35; O -0.63 -2.62 -1.28; O 1.08 2.42 -1.56; O -0.30 2.98 1.12; O 2.23 -2.23 -0.93; O -1.41 0.77 2.87; O 2.79 1.55 1.00; O -0.33 0.11 -3.35; Zn 1.37 0.93 -2.95; O 2.83 0.36 -1.87"}, "cell's_gap_eV": {"r²SCAN": 0.95, "HSE06": 2.06, "DD-PBE0": 2.74, "HISS": 2.96, "HSE06, relaxed": 2.12}, "calculated_static_permittivity_in_the_correction": 14.1, "charges": [{"charge": "+1", "starting_structures": "28", "hydrogen_is": "H on metal", "hydrogen": [{"nearest_O_Å": 2.502, "its_metals": "In at 1.90 Å (5 O), In at 1.94 Å (5 O)", "Bader_charge_e": -0.47}], "film's_change": {"furthest_move": "O by 1.74 Å", "move_over_0.5_Å": "3 O and 2 Zn", "bonds_broken": "1 In–O and 4 Zn–O", "bonds_made": "1 In–O and 5 Zn–O"}, "atoms_within_3.5_Å_xyz": "H 0.00 0.00 0.00; In 1.72 -0.77 0.21; In -1.34 1.29 -0.55; O -2.45 -0.45 0.19; Zn -1.38 -1.06 1.86; O 0.51 -1.79 1.78; O 0.78 2.10 -1.48; O 2.26 1.20 1.16; O 2.15 -0.24 -1.82; O -1.27 0.17 -2.53; Zn 0.64 0.42 -2.74; Zn -2.05 -1.32 -1.50; O -0.89 2.45 1.18; O 1.54 -2.71 -0.72; In 1.19 3.01 0.59", "H's_wavenumbers_cm⁻¹": [1532, 804, 569], "of_which_the_images'_correction_in_r²SCAN_eV": 0.06, "to_add_for_a_free_energy_eV": {"for its O, against 0.2 bar of O₂": {"100 °C": -0.38}, "for its H, against 0.05 bar of H₂": {"100 °C": 0.29}, "note": "Those two gases can't be in equilibrium together. In H₂, water sets a far lower potential for O, which wasn't calculated."}}, {"charge": "0", "starting_structures": "2, of which 2 gave electrons to the conduction band"}, {"charge": "−1", "starting_structures": "59, of which 50 gave electrons to the conduction band, 4 went to another place or bonding and 2 trapped their charge elsewhere in the film", "hydrogen_is": "H on metal", "hydrogen": [{"nearest_O_Å": 2.527, "its_metals": "Zn at 1.61 Å (3 O), Zn at 1.87 Å (4 O)", "Bader_charge_e": -0.44}], "trapped_electrons": {"of_the_highest_filled_level": "In with 4 O has 23% (and gains 0.74 e), In with 5 O has 5% (and gains 0.16 e)", "closest_of_those_metals": "In–In at 3.61 Å, against 3.80 in the perfect film"}, "from_the_chosen_site_Å": 2.44, "film's_change": {"furthest_move": "Zn by 0.42 Å", "bonds_made": "1 Zn–O"}, "H's_wavenumbers_cm⁻¹": [1572, 759, 683], "trapped_electrons'_Kohn–Sham_level_eV": {"r²SCAN": 0.46, "HSE06": 0.11, "DD-PBE0": -0.49, "HISS": -0.16, "HSE06, relaxed": -0.17}, "of_which_the_images'_correction_in_r²SCAN_eV": 0.08, "to_add_for_a_free_energy_eV": {"for its O, against 0.2 bar of O₂": {"100 °C": -0.38}, "for its H, against 0.05 bar of H₂": {"100 °C": 0.3}, "note": "Those two gases can't be in equilibrium together. In H₂, water sets a far lower potential for O, which wasn't calculated."}}], "stable_charge_at_the_conduction_edge,_before_any_hop": {"r²SCAN": "+1", "HSE06": "+1", "DD-PBE0": "+1", "HISS": "+1", "HSE06, relaxed": "+1"}, "those_methods_agree_on_it": true, "formation_energy_of_this_site's_vacancy_with_no_H,_before_any_settling_elsewhere,_by_charge_eV": {"0": {"r²SCAN": 3.37, "HSE06": 3.03, "DD-PBE0": 3.04, "HISS": 3.45, "HSE06, relaxed": 3.02}}, "energy_of_filling_it_from_H₂,_for_each_H,_with_electrons_at_the_conduction_edge_eV": {"from charge 0 to +1": {"r²SCAN": -0.68, "HSE06": -0.35, "DD-PBE0": -0.05, "HISS": -0.11, "HSE06, relaxed": -0.32}}, "notes": ["Adding this defect and undoing it lowered the cell by 0.50 eV in r²SCAN, so the search began again from the lower cell, in which the chosen O may have moved, and all values are counted from that.", "At charge −1, in r²SCAN, HSE06, HISS and relaxed HSE06, the highest filled level lies over the conduction edge or within 0.3 eV of it, so in a larger cell the band may take its electrons.", "At charge −1, a start in which the vacancy or its H went to another place or bonding lay 0.8 eV lower in the search."], "note_on_the_runs": "A run of rough relaxations has up to four, with the time of all and the steps of the longest.", "run_times": ["rough r²SCAN relaxations of a search, in our DFT code, 13 runs (156 atoms): 30 to 279 s each on 8 vCPUs (AMD EPYC, Intel Xeon).", "relaxations with a learned potential, and not DFT, 3 runs (156 atoms): 6 to 7 s each on one shared H100.", "rough r²SCAN relaxations of a search, in our DFT code, 67 runs (156 atoms): 54 to 1,886 s each on 4 vCPUs (AMD EPYC, Intel Xeon).", "r²SCAN relaxation and single point, in our DFT code, 4 runs (156 atoms): 125 to 529 s each on 8 vCPUs (AMD EPYC, Intel Xeon).", "single points in HSE06, DD-PBE0, HISS, with the search for lower states, in our DFT code, 3 runs (156 atoms): 40 to 55 s each on one H100.", "HSE06 relaxation and single point, in our DFT code, 3 runs (156 atoms): 20 to 49 s each on one H100.", "r²SCAN force constants by finite differences, in our DFT code, 3 runs (156 atoms): 191 to 221 s each on 8 vCPUs (AMD EPYC, Intel Xeon).", "the molecule O₂ in each method, in our DFT code (2 atoms): 65 s on one H200.", "the molecule H₂ in each method, in our DFT code (2 atoms): 80 s on one H200.", "single points in r²SCAN, HSE06, DD-PBE0, HISS, with the search for lower states, in our DFT code (156 atoms): 104 s on one H100.", "single points in HSE06, with the search for lower states, in our DFT code (156 atoms): 35 s on one H100."]}